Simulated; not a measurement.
{"formula": "Sc6Ni18Ge11", "space_group": "Immm", "property": "electric field gradients and quadrupole couplings", "method": {"name": "r²SCAN", "program": "our DFT code", "known_error": "In our tests on 74 crystals, 83 quadrupole couplings of various elements lay typically 10% from the measured ones, and within 25% four times in five, though small ones can be far off."}, "notes": ["The gradients are for atoms at rest. Vzz is the tensor's principal value of largest size. A coupling is the size of eQVzz/h, for the isotope's tabulated quadrupole moment Q (Stone, IAEA, INDC(NDS)-0833, 2021). A site's number counts its element's sites in the structure's order."], "caution": "Some of these results are doubtful; see the notes after them.", "values": {"sites": {"Sc1": {"Vzz_1e21_V_per_m2": -1.59, "asymmetry": 0.6, "Vzz_axis": "along b (towards a neighbouring Ge)", "isotope": "45Sc", "quadrupole_coupling_size_MHz": 8.46, "highest_NQR_line_MHz": 1.74}, "Sc2": {"Vzz_1e21_V_per_m2": -1.3, "asymmetry": 0.26, "Vzz_axis": "along a (towards a neighbouring Ni)", "isotope": "45Sc", "quadrupole_coupling_size_MHz": 6.93, "highest_NQR_line_MHz": 1.47}, "Sc3": {"Vzz_1e21_V_per_m2": 3.55, "asymmetry": 0.36, "Vzz_axis": "along c", "isotope": "45Sc", "quadrupole_coupling_size_MHz": 18.9, "highest_NQR_line_MHz": 3.99}, "Sc4": {"Vzz_1e21_V_per_m2": -1.85, "asymmetry": 0.31, "Vzz_axis": "towards a neighbouring Ge", "isotope": "45Sc", "quadrupole_coupling_size_MHz": 9.84, "highest_NQR_line_MHz": 2.09}, "Ni1": {"Vzz_1e21_V_per_m2": -2.89, "asymmetry": 0.12, "isotope": "61Ni", "quadrupole_coupling_size_MHz": 11.3, "highest_NQR_line_MHz": 5.67}, "Ni2": {"Vzz_1e21_V_per_m2": -2.48, "asymmetry": 0.18, "isotope": "61Ni", "quadrupole_coupling_size_MHz": 9.72, "highest_NQR_line_MHz": 4.89}, "Ni3": {"Vzz_1e21_V_per_m2": 1.2, "asymmetry": 0.4, "isotope": "61Ni", "quadrupole_coupling_size_MHz": 4.69, "highest_NQR_line_MHz": 2.41}, "Ni4": {"Vzz_1e21_V_per_m2": -1.31, "asymmetry": 0.29, "isotope": "61Ni", "quadrupole_coupling_size_MHz": 5.15, "highest_NQR_line_MHz": 2.61}, "Ni5": {"Vzz_1e21_V_per_m2": -0.76, "asymmetry": 0.87, "isotope": "61Ni", "quadrupole_coupling_size_MHz": 2.98, "highest_NQR_line_MHz": 1.67}, "Ni6": {"Vzz_1e21_V_per_m2": 1.95, "asymmetry": 0.57, "isotope": "61Ni", "quadrupole_coupling_size_MHz": 7.66, "highest_NQR_line_MHz": 4.03}, "Ni7": {"Vzz_1e21_V_per_m2": -2.73, "asymmetry": 0.19, "isotope": "61Ni", "quadrupole_coupling_size_MHz": 10.7, "highest_NQR_line_MHz": 5.39}, "Ni8": {"Vzz_1e21_V_per_m2": 2.17, "asymmetry": 0.99, "isotope": "61Ni", "quadrupole_coupling_size_MHz": 8.51, "highest_NQR_line_MHz": 4.9}, "Ge1": {"Vzz_1e21_V_per_m2": -5.49, "asymmetry": 0.78, "isotope": "73Ge", "quadrupole_coupling_size_MHz": 26.0, "highest_NQR_line_MHz": 4.12}, "Ge2": {"Vzz_1e21_V_per_m2": 2.41, "asymmetry": 0.47, "isotope": "73Ge", "quadrupole_coupling_size_MHz": 11.4, "highest_NQR_line_MHz": 1.87}, "Ge3": {"Vzz_1e21_V_per_m2": 3.9, "asymmetry": 0.37, "isotope": "73Ge", "quadrupole_coupling_size_MHz": 18.5, "highest_NQR_line_MHz": 3.05}, "Ge4": {"Vzz_1e21_V_per_m2": -2.45, "asymmetry": 0.12, "isotope": "73Ge", "quadrupole_coupling_size_MHz": 11.6, "highest_NQR_line_MHz": 1.93}, "Ge5": {"Vzz_1e21_V_per_m2": 7.8, "asymmetry": 0.88, "isotope": "73Ge", "quadrupole_coupling_size_MHz": 37.0, "highest_NQR_line_MHz": 5.76}, "Ge6": {"Vzz_1e21_V_per_m2": 9.07, "asymmetry": 0.14, "isotope": "73Ge", "quadrupole_coupling_size_MHz": 43.0, "highest_NQR_line_MHz": 7.16}, "Ge7": {"Vzz_1e21_V_per_m2": 7.58, "asymmetry": 0.52, "isotope": "73Ge", "quadrupole_coupling_size_MHz": 35.9, "highest_NQR_line_MHz": 5.86}}}, "structure": {"cell": {"a": 8.141, "b": 12.423, "c": 18.193}, "sites": [["Sc", "4i", 0, 0, 0.1305], ["Sc", "4i", 0, 0, 0.3104], ["Sc", "8l", 0, 0.3165, 0.2806], ["Sc", "8n", 0.2052, 0.3183, 0], ["Ni", "4g", 0, 0.1184, 0], ["Ni", "4j", 0.5, 0, 0.0671], ["Ni", "8l", 0, 0.1677, 0.4232], ["Ni", "8l", 0, 0.4007, 0.1142], ["Ni", "8m", 0.2345, 0, 0.4243], ["Ni", "8m", 0.3355, 0, 0.292], ["Ni", "16o", 0.167, 0.1534, 0.2174], ["Ni", "16o", 0.2204, 0.3524, 0.4153], ["Ge", "2c", 0.5, 0.5, 0], ["Ge", "2d", 0.5, 0, 0.5], ["Ge", "4e", 0.2289, 0, 0], ["Ge", "4h", 0, 0.3218, 0.5], ["Ge", "8l", 0, 0.2151, 0.1143], ["Ge", "8m", 0.3234, 0, 0.1692], ["Ge", "16o", 0.2344, 0.1677, 0.3432]], "relaxed_in": "r²SCAN", "starting_structure": "a calculated one from the Materials Project"}, "ground_state": {"method": "r²SCAN", "program": "our DFT code", "energy_above_hull_meV_per_atom": 0, "magnetic_order": "none"}, "notes_on_the_results": {"notes": ["The gradient at Ni1, Ni2, Ni3, Ni4, Ni5, Ni6, Ni7 and Ni8 is less sure than the known error says. In our repeats of gradients over 0.3 × 10²¹ V/m² that passed our other checks, our DFT code's and VASP's sizes differed by over a quarter at 17 of 48 sites of Ni and 12 of 44 of Ir, against 4% of all others.", "At Ni1, Ni2, Ni3, Ni4, Ni5, Ni6, Ni7, Ni8, Ge1, Ge2, Ge3, Ge4, Ge5, Ge6 and Ge7, a coarser mesh of k-points may change the gradient by up to a quarter, or by 0.04 × 10²¹ V/m² where it is small.", "Where the asymmetry is near 1, Vzz's sign and axis say little."]}, "run_times": {"this_property": ["Our DFT code, r²SCAN single point with electric field gradients, 2 runs (70 atoms): 1.7 min (72 k-points) and 8.8 min (135 k-points) on 16 vCPUs."]}}